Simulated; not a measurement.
{"formula": "LaCo2P2", "space_group": "I4/mmm", "property": "altermagnetism and spin splitting", "method": {"name": "r²SCAN", "program": "dft", "known_error": "Its classing of a given order agreed with a second analysis for all 137 antiferromagnets in our tests, so it is as sure as the calculated order and structure."}, "notes": ["The remaining notes are on the crystal's structure and ground state.", "r²SCAN can give a metal moments that are too large, or that the real one lacks, and can choose the wrong order."], "caution": "The crystal's structure or ground state is in some doubt; see the notes after the results.", "values": {"is_altermagnet": false, "largest_spin_moment_within_a_sphere_μB": 0.7}, "measured": ["Measured: ordered moment 0.44 μB (tetragonal ThCr2Si2-type, for Co, neutron powder diffraction).", "Measured: ordered moment 0.46 μB (single crystal, for Co, 2 K, spontaneous magnetisation per Co)."], "structure": {"cell": {"a": 3.805, "c": 11.012}, "sites": [["La", "2a", 0, 0, 0], ["Co", "4d", 0, 0.5, 0.25], ["P", "4e", 0, 0, 0.3503]], "relaxed_in": "r²SCAN", "starting_structure": "a calculated one from the Materials Project"}, "ground_state": {"method": "r²SCAN", "program": "dft", "energy_above_hull_meV_per_atom": 0, "magnetic_order": "antiferromagnetic", "kind_of_order_is_decided_in_this_method": false}, "notes_on_the_results": {"notes": ["In the calculated order, spins are parallel out to 5.38 Å, and opposed in all of the Co–Co pairs at 5.51 Å and in none at 6.02 Å. The real crystal's pattern can be another.", "It isn't an altermagnet, since a translation takes one spin's atoms to the other's, which makes the two spins' bands the same at every k-point. None of the orders that were searched is one.", "The remaining notes are on the crystal's structure and ground state.", "Learned potentials relaxed some other structures of this formula and put them higher, and DFT didn't calculate them, so one may still be lower.", "The magnetic order is undecided, since the lowest states are too close to rank with confidence."]}}